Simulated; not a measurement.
{"formula": "ZnIn6Sn", "space_group": "C2/m", "property": "relaxed structure and formation energy", "method": {"name": "r²SCAN", "program": "dft", "known_error": "On alloys and other crystals with few anions or none in our tests, it missed measured formation enthalpies by 0.05 eV per atom and volumes by 1.5% on average. Its competing phases and elements may have used any of our builds. Put on one zero, their energies agreed within 0.13 meV per atom in nine of ten, but about one magnetic run in fifty ended in another state."}, "notes": ["A learned potential took the relaxation's first steps, and DFT finished it. No distortion of lower symmetry was looked for, except any that an order of spins or orbitals brings, so the crystal may be unstable against one.", "The hull is built from a list of measured and predicted phases of these elements, in the same method. Most of those were relaxed by a learned potential and then loosely by DFT, which in a few left the potential's cell as it was.", "The states at the Fermi level are averaged over about 0.1 eV.", "A label such as In1 counts that element's sites, in the structure's order.", "The formation energy is relative to hcp Zn, tetragonal In and grey Sn.", "Our list of phases has no other structure of this formula, so none was compared.", "r²SCAN puts grey tin, the reference for Sn, about 0.1 eV per atom too far below white tin, the metal (against the real difference in Mehl et al., arXiv:2010.07168). So a metal's formation energy can be about 0.1 eV too high for each Sn atom, as our fit to measured intermetallics also finds, with a wide scatter. That changes its energy above the hull only where elemental Sn is a competing phase."], "values": {"formation_energy_eV_per_atom": 0.078, "energy_above_hull_meV_per_atom": 92, "cohesive_energy_eV_per_atom": 2.31, "band_gap_eV": 0.0, "states_at_fermi_level_per_eV_per_atom": 0.43, "unenhanced_sommerfeld_coefficient_mJ_per_K2_per_mol_of_atoms": 1.02, "density_g_per_cm3": 7.11, "volume_Å3_per_atom": 25.47, "magnetic_order": "none", "formation_energy_with_spin_orbit_eV_per_atom": 0.078, "band_gap_with_spin_orbit_eV": 0.0, "states_at_fermi_level_with_spin_orbit_per_eV_per_atom": 0.43, "dimensions_of_bonding": 3, "is_polar": false, "nearest_neighbours_Å": {"In–In": 3.01, "Zn–In": 3.01, "Zn–Sn": 3.05}, "neighbours": {"Zn": "6 In (4 at 3.01 and 2 at 3.02 Å) and 2 Sn at 3.05 Å", "In1": "6 In at 3.02 to 3.33 Å, 1 Zn at 3.02 Å and 1 Sn at 3.25 Å", "In2": "1 Zn at 3.01 Å, 8 In at 3.01 to 3.62 Å and 1 Sn at 3.32 Å", "Sn": "2 Zn at 3.05 Å and 6 In (2 at 3.25 and 4 at 3.32 Å)"}, "lowest_mixture_of_other_formulas": [{"formula": "In", "space_group": "Cmce", "share_of_atoms": 0.75, "formation_energy_eV_per_atom": -0.019, "lies_below_the_elements_reference": true, "structure_is_by_analogy": true}, {"formula": "Sn", "share_of_atoms": 0.125}, {"formula": "Zn", "share_of_atoms": 0.125}], "energy_above_that_mixture_meV_per_atom": 92}, "structure": {"cell": {"a": 7.216, "b": 10.721, "c": 6.095, "beta": 120.19}, "sites": [["Zn", "2a", 0, 0, 0], ["In", "4i", 0.4809, 0, 0.2352], ["In", "8j", 0.2328, 0.2384, 0.2441], ["Sn", "2c", 0, 0, 0.5]], "relaxed_in": "r²SCAN", "before_relaxation": {"source": "a calculated one from the Alexandria database", "space_group": "C2/m", "cell": {"a": 7.415, "b": 10.837, "c": 6.261, "beta": 123.32}, "sites": [["Zn", "2a", 0, 0, 0], ["In", "4i", 0.4787, 0, 0.2316], ["In", "8j", 0.2389, 0.2399, 0.248], ["Sn", "2c", 0, 0, 0.5]]}}, "notes_on_the_results": {"notes": ["The values with spin–orbit coupling rest on a further run, with no atom moved. All the others leave it out. The coupling's change in the states at the Fermi level is only rough, above all near a band's edge, since its tetrahedra aren't corrected for the bands' curvature.", "No moments survive from a start with parallel spins."]}, "run_times": {"relaxation_and_ground_state": ["The learned potential PET-MAD, first guess at the structure, which DFT may not use (8 atoms): 13 s on 4 vCPUs (AMD EPYC).", "r²SCAN single point, 3 runs (8 atoms): from 11 s (160 k-points, light settings) to 21 s (160 k-points, spin-polarised, light settings) on 4 vCPUs (AMD EPYC), summing to 47 s.", "r²SCAN single point (8 atoms, 8×8×8 k-mesh): 11 s on 16 vCPUs (AMD EPYC).", "r²SCAN relaxation, 2 runs (8 atoms): 20 s (192 k-points, 12 steps) and 24 s (8×8×8 k-mesh, 6 steps) on 16 vCPUs (AMD EPYC).", "r²SCAN single point with band energies (8 atoms, 252 k-points, bands at 327 k-points): 20 s on 16 vCPUs (AMD EPYC).", "r²SCAN single point with density of states (8 atoms, 96 k-points, 768-point k-mesh for the density of states): 12 s on 16 vCPUs (AMD EPYC).", "r²SCAN+SOC single point with density of states (8 atoms, 96 k-points, 768-point k-mesh for the density of states): 26 s on 16 vCPUs (AMD EPYC).", "Together these used 34 vCPU-minutes."]}}